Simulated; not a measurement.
{"formula": "Y4AuAl12", "space_group": "Im-3m", "property": "Mössbauer parameters", "of": {"nucleus": "197Au"}, "method": {"name": "r²SCAN", "program": "dft", "known_error": "In our tests on ten salts, and no alloy, its splittings missed the measured ones by 0.4 mm/s on average, and by as much where they were small."}, "notes": ["The parameters are for atoms at rest. They are calculated with harder PAW data than usual. Velocities are for the γ ray of 77.3 keV.", "The line was fitted to shifts from −1.47 to +2.45 mm/s, so one outside that range may be further off.", "The values leave out spin–orbit coupling."], "structure": {"cell": {"a": 8.661}, "sites": [["Y", "8c", 0.25, 0.25, 0.25], ["Au", "2a", 0, 0, 0], ["Al", "12d", 0.25, 0, 0.5], ["Al", "12e", 0.301, 0, 0]], "relaxed_in": "r²SCAN", "starting_structure": "a calculated one from the Alexandria database"}, "values": {"sites": {"Au": {"isomer_shift_mm_per_s": null, "quadrupole_splitting_mm_per_s": 0}}}, "ground_state": {"method": "r²SCAN", "program": "dft", "energy_above_hull_meV_per_atom": 19, "magnetic_order": "none"}, "notes_on_the_results": {"notes": ["At Au the isomer shift comes out as +3.48 mm/s.", "By Löwdin's projections, Au's d orbitals hold 9.51 electrons. These counts move charge from anions to cations, so they compare only between sites with like neighbours, and to about 0.03 electron.", "The isomer shift is against a source in Pt, from the density at the nucleus by a straight line that is fitted to the measured shifts of 12 sites. It misses those by nearly a fifth of their range, so the shift isn't given as a value."]}, "run_times": {"this_property": ["r²SCAN single point with electric field gradients (17 atoms, 9×9×9 k-mesh, 800 eV cutoff): 20 s on 16 vCPUs (AMD EPYC).", "r²SCAN single point with electric field gradients (17 atoms, 7×7×7 k-mesh, 800 eV cutoff): 41 s on 4 vCPUs (AMD EPYC).", "r²SCAN single point (17 atoms, 7×7×7 k-mesh): 13 s on 4 vCPUs (AMD EPYC).", "Together these used 8.9 vCPU-minutes."]}}